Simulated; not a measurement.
{"formula": "Sr2PdPtIn4", "space_group": "Amm2", "property": "electric field gradients and quadrupole couplings", "method": {"name": "r²SCAN", "program": "our DFT code", "known_error": "These runs use's own PAW data, which differ from the ground state's."}, "notes": ["The gradients are for atoms at rest. Vzz is the tensor's principal value of largest size. A coupling is the size of eQVzz/h, for the isotope's tabulated quadrupole moment Q (Stone, IAEA, INDC(NDS)-0833, 2021). A site's number counts its element's sites in the structure's order.", "Spin–orbit coupling is left out, which can move the gradients at and beside Pt and In. In our tests it moved some heavy elements' by next to nothing, and Bi's in Bi₂Se₃ by over half.", "We haven't compared a gradient at Pt with measurement, so the known error doesn't cover it."], "caution": "Some of these results are doubtful; see the notes after them.", "structure": {"cell": {"a": 7.938, "b": 4.508, "c": 11.015}, "sites": [["Sr", "2a", 0, 0, 0], ["Sr", "2b", 0.5, 0, 0.1197], ["Pd", "2a", 0, 0, 0.2791], ["Pt", "2b", 0.5, 0, 0.839], ["In", "4c", 0.1959, 0, 0.7123], ["In", "4c", 0.3046, 0, 0.4057]], "relaxed_in": "r²SCAN", "starting_structure": "a calculated one from the Open Quantum Materials Database"}, "values": {"sites": {"Sr1": {"Vzz_1e21_V_per_m2": 5.4, "asymmetry": 0.55, "isotope": "87Sr", "quadrupole_coupling_size_MHz": 39.9, "highest_NQR_line_MHz": 6.48}, "Sr2": {"Vzz_1e21_V_per_m2": 6.71, "asymmetry": 0.82, "isotope": "87Sr", "quadrupole_coupling_size_MHz": 49.5, "highest_NQR_line_MHz": 7.79}, "Pd": {"Vzz_1e21_V_per_m2": 6.41, "asymmetry": 0.16, "isotope": "105Pd", "quadrupole_coupling_size_MHz": 102, "highest_NQR_line_MHz": 30.5}, "Pt": {"Vzz_1e21_V_per_m2": 16.2, "asymmetry": 0.54, "Vzz_axis": "along c (towards a neighbouring Sr)"}, "In1": {"Vzz_1e21_V_per_m2": 9.33, "asymmetry": 0.4, "isotope": "115In", "quadrupole_coupling_size_MHz": 174, "highest_NQR_line_MHz": 28.6}, "In2": {"Vzz_1e21_V_per_m2": 9.79, "asymmetry": 0.2, "isotope": "115In", "quadrupole_coupling_size_MHz": 183, "highest_NQR_line_MHz": 30.4}}}, "ground_state": {"method": "r²SCAN", "program": "our DFT code", "energy_above_hull_meV_per_atom": 2, "magnetic_order": "none"}, "notes_on_the_results": {"notes": ["By Löwdin's projections in our DFT code, Pt's d orbitals hold 9.11 electrons, and dxy + dx²−y² − (dxz + dyz)/2 − dz² is −0.06, with z along the axis of Vzz. These counts move charge from anions to cations, so they compare only between sites with like neighbours, and to about 0.03 electron. A positive imbalance makes Vzz more positive, but uneven p orbitals, which aren't counted, often outweigh it.", "The gradient at Pd and Pt is what is left of large parts that cancel. In our repeats of gradients over 0.3 × 10²¹ V/m² that passed our other checks, our DFT code's and VASP's sizes differed by over a quarter at 3 of 36 sites of Pd.", "At Sr1, Sr2, Pd, In1 and In2, a coarser mesh of k-points may change the gradient by up to a quarter, or by 0.04 × 10²¹ V/m² where it is small.", "Where the asymmetry is near 1, Vzz's sign and axis say little."]}, "run_times": {"this_property": ["Our DFT code, r²SCAN single point with electric field gradients (8 atoms, 2,160 k-points): 94 s on 4 vCPUs (Intel Xeon).", "Our DFT code, r²SCAN single point with electric field gradients on a coarser k-mesh as a check (8 atoms, 960 k-points): 1.8 min on 4 vCPUs (Intel Xeon).", "Our DFT code, r²SCAN single point (8 atoms, 480 k-points): 51 s on 4 vCPUs (AMD EPYC).", "Together these used 17 vCPU-minutes."]}}